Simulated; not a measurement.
{"fragment": "RuCl4", "formula": "RuCl4", "covered_by": "Cl*, 6 in the cell, or 5.6 a nm²", "face": "RuAl(100)", "about": "Part of a network of reactions for the thermal atomic layer deposition of RuAl on itself. The slab was cut from the crystal at rev-vdW-DF2's lattice (a = 2.993 Å), and is 8.8 Å thick, with its lowest 57% of atoms held and Al outermost. In rev-vdW-DF2 it had the lowest surface energy of 8 endings of 5 low-index faces that aren't polar, each in its smallest cell, at chemical potentials midway between those of the film's equilibria with its two neighbouring solids. In rev-vdW-DF2's tests of this slab with Cl, CO and an adatom, a finer k-mesh than the energies' moved an energy of adsorption by up to 0.02 eV (0.9%), a wider cell (where the site was the same) by 0.02 eV (0.9%), and more held layers by 0.02 eV (1.2%), where the percentages are of those energies' mean size.", "method": "Plane-wave PAW DFT in our DFT code. rev-vdW-DF2 made the structures and vibrations, from starts that learned potentials proposed, and r²SCAN+rVV10, optB88-vdW and RPBE are single points on those structures. optB88-vdW is close kin to rev-vdW-DF2, so their agreement shows little. RPBE has no dispersion, so it binds large fragments too weakly, to the slab and to each other. A star marks what is adsorbed. Energies are electronic, with no zero-point energy unless they say so. PET-MAD ran with D3 dispersion. The slab is Al48Ru36, with its lowest 48 atoms held, in a cell of 1.07 nm² by 25 Å, with a dipole correction. Its k-mesh is 2×2 shifted for structures and 3×3 for energies, which are extrapolated from a Gaussian smearing of 0.2 eV. Each energy had a search for lower electronic states. rev-vdW-DF2's also tested for a magnet, and the other methods have spin only where it found one. In a bond or a structure the slab's atoms are marked (s) and the layer's (l), and z is from the slab's highest atom under the layer alone. Atoms count as bonded within 1.22 times the sum of their covalent radii plus 0.1 Å, and hollows of different stacking aren't told apart. Wavenumbers are with the slab held still, so by the reduced mass the stretch of a bond to one of its atoms is too low, by up to about half where that atom is much the lighter. The layer is held still too, so the stretch of a heavy atom's bond to one of its light atoms can be several times too low. The layer's copies are spectators, and whatever the equation names is added to them. Every structure has that same count, which stay whole on the slab but are arranged anew, and its energy is taken against the layer alone, as its own search arranged it, which needn't be the lowest way. What is added can squeeze the spectators into the rest of a small cell, which can cost more than on a wide face at this coverage. Only a metal atom that is added, bare or in a complex, may bond to spectators, and not if one of its ligands is their like. Any other bond to one counts as another species, and so as another step. Whether such a layer would form, or last at a process's temperature, isn't tested here.", "the_layer_alone_in_rev-vdW-DF2": {"copies_by_their_bonds": {"Cl to 1 Al": 3, "Cl to 2 Al": 3}}, "known_errors": ["Against 9 binding energies of H, O and small molecules on Ru, Rh and Ir, derived from measurements, the mean absolute error was 0.33 eV (29% of the mean size) in rev-vdW-DF2, 0.49 (43%) in r²SCAN+rVV10, 0.33 (29%) in optB88-vdW and 0.29 (25%) in RPBE. In rev-vdW-DF2, all of them were too strong. RPBE's error is mostly that of NH₃ and two alkanes, which it binds too weakly or not at all. In rev-vdW-DF2, 7 differences between them of over 0.2 eV (0.61 on average) were 25% off, and 100% had the right sign. So rev-vdW-DF2 missed our pass mark (0.2 eV and 25%, with differences under 50% off and 85% right in sign). Trends between faces are barely tested. No measured case had a halogen, a precursor or a large ligand, or was on Mo or a compound.", "In all 26 whole reactions that were checked against tabulated enthalpies (of metal halides, carbonyls and RuO₄), all four methods put the way from the gaseous precursor to the film too far uphill, by a mean 1.6 to 1.9 eV a molecule (47% to 57% of the mean size). Their spread doesn't show this error, and how it's shared among the steps is unknown.", "That check is of clean faces. Among spectators only two values were checked, water's binding among O on Ru and CO's barrier to burning among O on Rh (with 0.44 of a layer, against the measured 0.5), and the mean absolute error was 0.18 eV (20% of the mean size) in rev-vdW-DF2, 0.33 (37%) in r²SCAN+rVV10, 0.18 (21%) in optB88-vdW and 0.27 (30%) in RPBE. These are too few for a pass.", "A lower arrangement may exist. A fragment that is no step's reactant has seldom had such a start.", "Of 161 random states and tops on covered faces, a search twice as long from another seed found one lower by over 0.1 eV for 29 (18%), by 1.12 eV at most, and only a higher one for 25. It found one for 1 of the 2 that had none.", "In 14 random cases with no spin in the narrower cells, VASP's r²SCAN+rVV10 gave the saddles' heights over their two ends within 0.008 eV of this program's on average (1.0% of their mean size), and 0.04 eV at worst."], "search": "The learned potential PET-MAD relaxed 56 starts, and then 32 changes to the lowest. The starts brought the free molecule down onto the layer or into a hole in it, or took its poses from the clean face, so a lower form may lie behind a barrier. Some were set aside, as it bonded to a spectator (19 starts). Another learned potential relaxed the lowest again. DFT relaxed 2 of the proposed structures.", "reaction": "RuCl4(g) → RuCl4*", "its_energy_eV": {"covered": {"rev-vdW-DF2": -4.91, "r²SCAN+rVV10": -5.19, "optB88-vdW": -4.96, "RPBE": -2.48, "range": "2.71 eV, 62% of their mean size (0.28 eV without RPBE)", "signs": "agree"}, "clean": {"rev-vdW-DF2": -6.84, "r²SCAN+rVV10": -7.04, "optB88-vdW": -6.94, "RPBE": -5.5}}, "rise_from_the_clean_face_eV": {"rev-vdW-DF2": 1.92, "r²SCAN+rVV10": 1.86, "optB88-vdW": 1.98, "RPBE": 3.02, "range": "1.16 eV, 53% of their mean size (0.12 eV without RPBE)", "signs": "agree"}, "entrance": "PET-MAD pressed the molecule through the layer onto the slab and lifted it off in several ways, and DFT relaxed only the highest point of the lowest one or two, with the height of its centre held and springs that keep its bonds from stretching far, which can raise it. A point whose layer then moved by over 0.8 Å is passed over, so the easiest way in may be lower. It lay 3.7 Å from the slab, and at -0.22 eV against the free molecule in rev-vdW-DF2. So no clear barrier over the gas was seen, but the potential may hide one further in.", "in_rev-vdW-DF2": {"bonded": "Ru to 4 Al; Cl to 1 Al (×4)", "bonded_on_the_clean_face": "Ru to 4 Al; Cl to 1 Al (×4)", "bonds_to_the_slab_Å": {"Ru1–Al(s)": [2.77, 2.77, 2.83, 2.83], "Cl2–Al(s)": [2.24], "Cl3–Al(s)": [2.24], "Cl4–Al(s)": [2.25], "Cl5–Al(s)": [2.25]}, "own_bonds_Å": {"Ru1–Cl2": 2.38, "Ru1–Cl3": 2.38, "Ru1–Cl4": 2.39, "Ru1–Cl5": 2.39}, "bader_charge_e": -2.48, "bader_charges_e": {"Ru1": 0.17, "Cl2": -0.66, "Cl3": -0.66, "Cl4": -0.66, "Cl5": -0.66}, "work_function_eV": {"the_layer_alone": 5.76, "with_it": 5.63}, "to_the_nearest_spectators_Å": ["Cl4–Cl(l) 3.31", "Cl3–Cl(l) 3.32", "Cl2–Cl(l) 3.32"], "structure_Å": "Ru1 0.00 0.00 1.72; Cl2 -2.31 -0.40 2.13; Cl3 0.52 -2.28 2.13; Cl4 -0.57 2.28 2.14; Cl5 2.33 0.35 2.14; Al(s) 0.41 -2.12 -0.10; Al(s) -0.49 2.03 -0.10; Al(s) 2.06 0.33 -0.10; Al(s) -2.11 -0.44 -0.10; Cl(l) 2.42 3.64 1.74; Cl(l) 0.27 -5.58 1.81; Cl(l) -5.25 -1.90 1.81"}, "notes": ["Each method takes the free molecule at its own lowest spin, with 0 unpaired electrons in rev-vdW-DF2, but 4 in r²SCAN+rVV10. On the surface they all began from rev-vdW-DF2's spin, so one that favours another may bind it too weakly, by up to several tenths of an eV."], "run_times": ["a search for a fragment's layers with the learned potential PET-MAD (104 atoms): 2,814 s on 16 vCPUs (AMD EPYC).", "anneals by molecular dynamics, and relaxations with a learned potential, and not DFT (90 atoms): 114 s on one shared H100.", "relaxations with a learned potential, and not DFT, 2 runs (90 to 95 atoms): 1 to 2 s each on one shared H100.", "rev-vdW-DF2 relaxation of a slab in our DFT code, 7 runs (90 to 95 atoms): 58 to 218 s each on 16 vCPUs (AMD EPYC, Intel Xeon).", "rev-vdW-DF2 single point on a slab in our DFT code, with a search for lower electronic states, 6 runs (90 to 95 atoms): 25 to 396 s each on 16 vCPUs (AMD EPYC, Intel Xeon).", "a search for a fragment's poses with the learned potential PET-MAD (89 atoms): 289 s on 16 vCPUs (AMD EPYC).", "a search for a fragment's poses among spectators with the learned potential PET-MAD (95 atoms): 754 s on 16 vCPUs (AMD EPYC).", "r²SCAN+rVV10 single point on a slab in our DFT code, with a search for lower electronic states, 4 runs (90 to 95 atoms): 107 to 437 s each on 16 vCPUs (AMD EPYC, Intel Xeon).", "optB88-vdW single point on a slab in our DFT code, with a search for lower electronic states, 4 runs (90 to 95 atoms): 56 to 161 s each on 16 vCPUs (AMD EPYC, Intel Xeon).", "RPBE single point on a slab in our DFT code, with a search for lower electronic states, 4 runs (90 to 95 atoms): 31 to 125 s each on 16 vCPUs (AMD EPYC, Intel Xeon).", "rev-vdW-DF2 force constants of an adsorbate by finite differences in our DFT code (95 atoms): 413 s on 16 vCPUs (AMD EPYC).", "rev-vdW-DF2 relaxation with a molecule's height held in our DFT code, with the learned potential PET-MAD choosing the steps, 2 runs (95 atoms): 263 to 418 s each on 16 vCPUs (Intel Xeon)."]}